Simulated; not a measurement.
{"formula": "Sr2Pt4GaSi3", "space_group": "P-4m2", "property": "relaxed structure and formation energy", "method": {"name": "r²SCAN", "program": "our DFT code", "known_error": "On alloys and other crystals with few anions or none in our tests, it missed measured formation enthalpies by 0.05 eV per atom and volumes by 1.5% on average. Its competing phases and elements may have used any of our builds. Put on one zero, their energies agreed within 0.13 meV per atom in nine of ten, but about one magnetic run in fifty ended in another state."}, "notes": ["A learned potential took the relaxation's first steps, and DFT finished it. No distortion of lower symmetry was looked for, except any that an order of spins or orbitals brings, so the crystal may be unstable against one.", "The values with spin–orbit coupling rest on a further run, with no atom moved. All the others leave it out. In our tests on six compounds, our DFT code and VASP differed by 0.01 eV per atom on average in the coupling's effect on the formation energy.", "The hull is built from a list of measured and predicted phases of these elements, in the same method. Most of those were relaxed by a learned potential and then loosely by DFT, which in a few left the potential's cell as it was.", "In our tests the cohesive energies of 22 transition metals missed by 0.4 eV per atom on average, and a compound carries its elements' errors in proportion.", "The states at the Fermi level are averaged over about 0.1 eV.", "A label such as Pt1 counts that element's sites, in the structure's order.", "The formation energy is relative to fcc Sr (ferromagnetic in r²SCAN, unlike the real metal; the moments lower that metal by about 8 meV per Sr atom), fcc Pt, α-Ga and diamond Si.", "Our list of phases has no other structure of this formula, so none was compared."], "structure": {"cell": {"a": 4.331, "c": 9.933}, "sites": [["Sr", "2g", 0, 0.5, 0.2522], ["Pt", "1a", 0, 0, 0], ["Pt", "1b", 0.5, 0.5, 0], ["Pt", "2g", 0, 0.5, 0.6307], ["Ga", "1c", 0.5, 0.5, 0.5], ["Si", "1d", 0, 0, 0.5], ["Si", "2g", 0, 0.5, 0.8766]], "relaxed_in": "r²SCAN", "before_relaxation": {"source": "a calculated one from the Alexandria database", "space_group": "P-4m2", "cell": {"a": 4.35, "c": 10.046}, "sites": [["Sr", "2g", 0, 0.5, 0.2522], ["Pt", "1a", 0, 0, 0], ["Pt", "1b", 0.5, 0.5, 0], ["Pt", "2g", 0, 0.5, 0.6315], ["Ga", "1c", 0.5, 0.5, 0.5], ["Si", "1d", 0, 0, 0.5], ["Si", "2g", 0, 0.5, 0.876]]}}, "values": {"formation_energy_eV_per_atom": -0.969, "energy_above_hull_meV_per_atom": 20, "cohesive_energy_eV_per_atom": 5.28, "band_gap_eV": 0.0, "states_at_fermi_level_per_eV_per_atom": 0.5, "unenhanced_sommerfeld_coefficient_mJ_per_K2_per_mol_of_atoms": 1.18, "density_g_per_cm3": 9.89, "volume_Å3_per_atom": 18.63, "magnetic_order": "none", "formation_energy_with_spin_orbit_eV_per_atom": -0.951, "band_gap_with_spin_orbit_eV": 0.0, "states_at_fermi_level_with_spin_orbit_per_eV_per_atom": 0.52, "dimensions_of_bonding": 3, "is_polar": false, "nearest_neighbours_Å": {"Pt–Si": 2.44, "Pt–Ga": 2.53, "Sr–Pt": 3.28}, "neighbours": {"Sr": "8 Pt (4 at 3.28 and 4 at 3.31 Å), 2 Ga at 3.28 Å and 6 Si (2 at 3.28 and 4 at 3.32 Å) [1 more Si at 3.73 Å]", "Pt1 and Pt2": "4 Si at 2.49 Å, 4 Pt at 3.06 Å and 4 Sr at 3.31 Å", "Pt3": "3 Si (1 at 2.44 and 2 at 2.53 Å), 2 Ga at 2.53 Å and 4 Sr at 3.28 Å", "Ga": "4 Pt at 2.53 Å, 4 Si at 3.06 Å and 4 Sr at 3.28 Å", "Si1": "4 Pt at 2.53 Å, 4 Ga at 3.06 Å and 4 Sr at 3.28 Å", "Si2": "5 Pt (1 at 2.44 and 4 at 2.49 Å) and 4 Sr at 3.32 Å [1 more Sr at 3.73 Å]"}, "shortest_distances_of_other_pairs_Å": {"Si–Si": 3.92}, "lowest_mixture_of_other_formulas": [{"formula": "SrPt2Si2", "space_group": "C2/c", "share_of_atoms": 0.5, "formation_energy_eV_per_atom": -1.004, "structure_is_from": "our own calculations"}, {"formula": "SrPt2GaSi", "space_group": "P4/nmm", "share_of_atoms": 0.5, "formation_energy_eV_per_atom": -0.974, "structure_is_from": "OQMD"}], "energy_above_that_mixture_meV_per_atom": 20}, "notes_on_the_results": {"notes": ["No lower state came from starting with parallel spins."]}, "run_times": {"relaxation_and_ground_state": ["The learned potential PET-MAD, first guess at the structure, which DFT may not use (10 atoms): 12 s on 4 vCPUs (AMD EPYC).", "Our DFT code, r²SCAN single point, 5 runs (10 atoms): from 11 s (64 k-points, spin-polarised) to 35 s (486 k-points) on 4 vCPUs (AMD EPYC), summing to 92 s.", "Our DFT code, r²SCAN relaxation (10 atoms, 196 k-points, 5 steps): 30 s on 4 vCPUs (AMD EPYC).", "Our DFT code, r²SCAN single point with band energies (10 atoms, 256 k-points, bands at 126 k-points): 13 s on 16 vCPUs (AMD EPYC).", "Our DFT code, r²SCAN single point with density of states (10 atoms, 147 k-points, 1,176-point k-mesh for the density of states): 19 s on 4 vCPUs (AMD EPYC).", "Our DFT code, r²SCAN+SOC single point with density of states (10 atoms, 147 k-points, 1,176-point k-mesh for the density of states): 38 s on 16 vCPUs (AMD EPYC).", "Together these used 24 vCPU-minutes."]}}